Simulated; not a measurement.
{"formula": "KCu2IBr2", "space_group": "P2_1/m", "property": "spin–orbit splittings at the band edges", "method": {"name": "r²SCAN with spin–orbit coupling", "program": "dft", "known_error": "In our tests on 11 semiconductors with no atom heavier than tellurium, r²SCAN's split-off energies were typically 5% under the measured ones (in Carrier and Wei, arXiv:cond-mat/0403409), while its gaps are usually too narrow, and its spin splittings have had only one test against measurement (Sakano et al., arXiv:1205.3005)."}, "notes": ["The bands, and so the gap, were made self-consistent with spin–orbit coupling, with no atom moved.", "The crystal has an inversion, which with time reversal keeps every level twofold, so no band's spins are split.", "The remaining notes are on the crystal's structure and ground state.", "r²SCAN binds monovalent Cu in halides too weakly against divalent Cu and the metal, by 0.3 to 0.5 eV for each Cu atom in our tests against measurement. So it makes the real CuCl, CuBr and CuI unstable, and halides with less Cu too stable.", "r²SCAN+rVV10 puts Cu's and Ag's filled d levels too high, so such a compound's gap is typically 1 to 2 eV too narrow, and can close."], "structure": {"cell": {"a": 7.692, "b": 5.286, "c": 8.548, "beta": 110.22}, "sites": [["K", "2e", 0.1736, 0.25, 0.3646], ["Cu", "4f", 0.3907, 0.4996, 0.8482], ["I", "2e", 0.708, 0.25, 0.9246], ["Br", "2e", 0.0994, 0.25, 0.7191], ["Br", "2e", 0.6091, 0.25, 0.3976]], "relaxed_in": "r²SCAN+rVV10", "starting_structure": "a calculated one from the Open Quantum Materials Database"}, "values": {"r²SCAN_gap_without_the_coupling_eV": 2.38, "r²SCAN_gap_with_the_coupling_eV": 2.32, "valence_top_at": "Γ", "conduction_bottom_at": "Γ", "valence_spin_splitting_meV": 0, "valence_spin_splitting_coefficient_α_eV_Å": 0, "conduction_spin_splitting_meV": 0, "conduction_spin_splitting_coefficient_α_eV_Å": 0}, "ground_state": {"method": "r²SCAN+rVV10", "program": "dft", "energy_above_hull_meV_per_atom": 12, "magnetic_order": "none"}, "notes_on_the_results": {"notes": ["Without the coupling, neither edge is a threefold level that lies clear of the other bands, so no split-off energy is given."]}, "run_times": {"this_property": ["r²SCAN single point, 2 runs (12 atoms): 9 s (36 k-points) and 30 s (120 k-points) on 4 vCPUs.", "r²SCAN single point with band energies (12 atoms, 36 k-points, bands at 75 k-points): 11 s on 16 vCPUs (Intel Xeon).", "r²SCAN single point with band energies (12 atoms, 36 k-points, bands at 5 k-points): 9 s on 4 vCPUs (AMD EPYC).", "r²SCAN+SOC single point with band energies (12 atoms, 36 k-points, with a search for the band edges over many further k-points): 16 s on 16 vCPUs (Intel Xeon).", "Together these used 10 vCPU-minutes."]}}